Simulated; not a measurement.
{"formula": "Cs2GeCl6", "space_group": "Fm-3m", "property": "infrared spectrum", "method": {"name": "r²SCAN+rVV10, from the harmonic vibrations at Γ and the Born charges, with the response to a field in r²SCAN", "program": "dft", "known_error": "In our tests of r²SCAN on 200 measured infrared and Raman lines of 41 crystals, half of the frequencies were within 1.6% and nine in ten within 7%, soft ones worst, but no intensity was compared with a measurement."}, "notes": ["By symmetry, the optical modes are A1g + Eg + 2T2g, seen in Raman spectra alone; 3T1u, seen in infrared spectra alone; and T1g + T2u, seen in neither.", "Only a few kinds of bond are examined in naming a mode's motion, so it may also stretch others.", "The lines are at their harmonic, transverse frequencies. Stability away from Γ wasn't calculated. Intensities are areas, averaged over directions and for a mole of the formula as it's written. A relative one has the largest as 100, and is null where symmetry forbids the line. Only the main shares of the kinetic energy are given.", "The remaining notes are on the crystal's structure and ground state.", "The gap of a halide in r²SCAN+rVV10 is typically 25 to 35% too narrow, by our tests."], "values": {"infrared_active_lines": 3, "strongest_line_cm-1": 294, "its_intensity_km_per_mol": 722, "total_intensity_km_per_mol": 1086, "highest_polar_longitudinal_frequency_cm-1": 323, "lines": [{"frequency_cm-1": 59, "symmetry": "T2g", "relative_intensity": null, "raman_active": true, "kinetic_energy": "Cs 98%"}, {"frequency_cm-1": 80, "symmetry": "T1u", "relative_intensity": 16, "raman_active": false, "kinetic_energy": "Cs 51%, Cl 32%, Ge 16%"}, {"frequency_cm-1": 80, "symmetry": "T1g", "relative_intensity": null, "raman_active": false, "kinetic_energy": "Cl 100%", "motion": "turns GeCl₆ groups"}, {"frequency_cm-1": 146, "symmetry": "T2u", "relative_intensity": null, "raman_active": false, "kinetic_energy": "Cl 100%", "motion": "bends GeCl₆ groups"}, {"frequency_cm-1": 199, "symmetry": "T2g", "relative_intensity": null, "raman_active": true, "kinetic_energy": "Cl 98%", "motion": "bends GeCl₆ groups"}, {"frequency_cm-1": 210, "symmetry": "T1u", "relative_intensity": 34, "raman_active": false, "kinetic_energy": "Cl 70%, Ge 29%", "motion": "bends GeCl₆ groups"}, {"frequency_cm-1": 214, "symmetry": "Eg", "relative_intensity": null, "raman_active": true, "kinetic_energy": "Cl 100%", "motion": "stretches Ge–Cl antisymmetrically"}, {"frequency_cm-1": 294, "symmetry": "T1u", "relative_intensity": 100, "raman_active": false, "kinetic_energy": "Cl 59%, Ge 41%", "motion": "stretches Ge–Cl antisymmetrically"}, {"frequency_cm-1": 302, "symmetry": "A1g", "relative_intensity": null, "raman_active": true, "kinetic_energy": "Cl 100%", "motion": "stretches Ge–Cl symmetrically"}]}, "structure": {"cell": {"a": 10.147}, "sites": [["Cs", "8c", 0.25, 0.25, 0.25], ["Ge", "4a", 0, 0, 0], ["Cl", "24e", 0.2281, 0, 0]], "relaxed_in": "r²SCAN+rVV10", "starting_structure": "a measured one from the Crystallography Open Database"}, "ground_state": {"method": "r²SCAN+rVV10", "program": "dft", "energy_above_hull_meV_per_atom": 0, "magnetic_order": "none"}, "notes_on_the_results": {"notes": ["The Born charges, as means over directions and each element's atoms, are 1.32 for Cs, 3.36 for Ge and −1.00 for Cl. A line's dipole needn't follow from the mean Born charges, since their principal values run from −1.49 to −0.76 for Cl. A flat surface's strongest phonon polariton, at which the permittivity is −1, lies at 315 cm⁻¹."]}, "run_times": {"this_property": ["r²SCAN+rVV10 finite-difference Γ-point phonons with their ground state (9 atoms, 4×4×4 k-mesh): 16 s on 16 vCPUs (AMD EPYC).", "r²SCAN DFPT permittivity and Born charges with their ground state (9 atoms, 4×4×4 k-mesh, further k-points of its own for the field's response): 16 s on 4 vCPUs (AMD EPYC).", "Together these used 5.3 vCPU-minutes."]}}